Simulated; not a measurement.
{"material": "amorphous B₅₂Mg₂₀Ca₁₄Zr₁₄ oxide", "family": "silicate glasses and oxynitrides", "design": {"base": "B", "second": "Ca", "second_percent": 14, "third": "Mg", "third_percent": 20, "fourth": "Zr", "fourth_percent": 14, "nitrogen": 0}, "nominal_atomic_percent": {"B": 21.67, "Ca": 5.83, "Mg": 8.33, "O": 58.33, "Zr": 5.83}, "method": "One cell of this glass, which learned potentials quenched from the melt and DFT then relaxed. One cell's values scatter about the glass's. Springs kept the hot anions from pairing. So fast a quench leaves more disorder than a real glass has, and the composition may really crystallise or unmix. VASP then calculated the cells in r²SCAN+rVV10 at one k-point, without spin. A cell counts as relaxed if no force is over 0.15 eV/Å. A learned potential proposes how the ions follow a strain or a field, and directions in which it slides are pinned. That can leave one cell's modulus a fifth too high. The moduli are Voigt's averages, an upper bound. Neighbours are counted within 1.32 times the cation's usual distance to its three nearest anions, and their means are over the cations. The mean bond length averages each kind of bond's median. The formation energy is from the elements' crystals and molecules, whose runs had their own cutoff and k-meshes, with no correction. The electrons' responses are plain r²SCAN's. The spectrum is of independent electrons on a finer mesh, with the empty bands raised by HSE06's shift. Tauc's line is fitted where α is 30,000 to 200,000 per cm, and no gap is given where it ends well below the cells' lowest transitions. The index is at 633 nm, from ε∞ in a finite field, with that spectrum's dispersion.", "check_against_measurements": {"summary": "Against measurements on dense films and bulk glasses of oxides and oxynitrides, this method's mean error, and its root-mean-square error in a change, were: density 1% low and 5% (45 cases); Young's modulus 18% low and 21% (29 cases); index 1% high and 3% (34 cases); dielectric constant κ 3% low and 37% (76 cases); Tauc gap 13% low and 23% (31 cases, and 1 with no value). Over amorphous materials of all sorts, they were 1% high and 2% for 50 bond lengths, and 1% high and 13% for 53 coordination numbers. No formation energy or thermal conductivity was compared.", "properties": {"density": {"bar": "met", "least_change_taken_as_resolved": "12%"}, "Young's modulus": {"bar": "missed, with an error in a change of 21% (23% among films), against a bar of 11% and 64% for predicting no change", "least_change_taken_as_resolved": "26%"}, "refractive index": {"bar": "missed, with an error in a change of 4.1% among films, against a bar of 3.5% and 19% for predicting no change", "least_change_taken_as_resolved": "7%"}, "dielectric constant κ": {"bar": "missed, with an error in a change of 37% (45% among films), against a bar of 15% and 90% for predicting no change", "least_change_taken_as_resolved": "57%"}, "Tauc gap": {"bar": "missed, with an error in a change of 23%, against a bar of 9% and 39% for predicting no change", "least_change_taken_as_resolved": "26%"}, "mean bond length": {"bar": "missed, with an error in a change of 2.7% among films, against a bar of 2% and 22% for predicting no change", "least_change_taken_as_resolved": "4%"}, "mean coordination number": {"bar": "missed, with an error in a change of 13% (15% among films), against a bar of 10% and 69% for predicting no change", "least_change_taken_as_resolved": "17%"}}}, "atoms_in_the_cell": {"B": 22, "Ca": 6, "Mg": 8, "O": 59, "Zr": 6}, "density_g_per_cm3": 3.212, "youngs_modulus_gpa": 103.136, "mean_coordination": 4.69, "mean_bond_length_angstrom": 1.921, "formation_energy_ev_per_atom": -2.961, "bulk_modulus_gpa": 97.251, "shear_modulus_gpa": 38.971, "failures": [], "structure_from_the_learned_potential": {"cubic_cell_side_angstrom": 10.439, "positions_angstrom": {"B": [[3.423, 1.54, 0.722], [2.345, 5.135, 5.876], [6.265, 9.291, 2.279], [10.384, 0.823, 1.675], [3.509, 8.027, 7.916], [3.193, 3.273, 9.973], [7.338, 8.388, 5.926], [1.221, 8.528, 4.836], [7.42, 10.118, 7.414], [4.189, 5.472, 0.541], [8.543, 3.172, 4.312], [1.174, 3.03, 1.547], [9.847, 7.217, 3.797], [10.437, 4.902, 0.57], [10.401, 8.757, 1.591], [2.643, 2.379, 7.693], [9.906, 2.266, 5.973], [4.146, 1.121, 3.196], [6.754, 2.414, 10.064], [1.991, 3.882, 3.835], [8.728, 5.23, 2.758], [8.74, 6.258, 8.78]], "Ca": [[5.932, 8.006, 9.626], [9.628, 5.76, 6.245], [4.905, 0.646, 8.276], [6.551, 2.327, 2.376], [0.757, 1.422, 9.573], [1.58, 6.339, 2.438]], "Mg": [[6.625, 0.485, 4.78], [7.438, 2.616, 6.859], [8.315, 7.27, 1.203], [2.066, 5.36, 8.682], [8.039, 10.189, 0.147], [4.626, 3.348, 5.127], [2.258, 9.774, 2.009], [10.245, 10.371, 6.8]], "O": [[0.808, 1.782, 2.12], [7.711, 2.145, 4.556], [1.282, 9.583, 5.655], [8.437, 5.051, 8.177], [2.413, 7.377, 8.565], [0.046, 7.73, 4.904], [6.788, 10.392, 2.862], [2.465, 2.824, 0.751], [8.489, 3.859, 3.128], [0.351, 1.48, 5.335], [1.43, 4.002, 2.594], [6.821, 3.55, 0.447], [6.712, 1.194, 0.123], [7.52, 5.994, 2.497], [2.341, 3.269, 8.743], [1.281, 8.248, 1.12], [1.919, 5.102, 4.513], [6.246, 4.13, 6.253], [0.712, 5.745, 10.199], [3.576, 5.849, 1.678], [7.423, 7.056, 6.125], [3.191, 0.156, 3.539], [3.664, 4.913, 6.112], [6.674, 2.797, 8.711], [5.128, 8.623, 2.748], [3.925, 10.217, 6.04], [0.348, 9.772, 8.606], [0.221, 10.017, 2.259], [9.718, 7.061, 8.305], [7.253, 9.704, 8.684], [8.276, 9.344, 6.521], [9.529, 0.955, 0.657], [2.687, 0.407, 0.459], [4.958, 6.748, 4.492], [4.281, 1.582, 1.916], [4.21, 8.941, 8.616], [9.534, 8.675, 0.443], [5.353, 4.207, 3.396], [4.121, 2.18, 9.979], [7.891, 6.542, 9.834], [3.878, 7.62, 6.629], [3.663, 4.673, 9.977], [1.398, 5.278, 6.819], [5.492, 5.908, 0.449], [2.635, 2.833, 4.389], [9.326, 1.86, 7.133], [3.718, 2.347, 6.864], [9.76, 7.844, 2.607], [9.444, 5.922, 3.898], [6.299, 8.988, 5.282], [4.981, 1.555, 4.192], [1.755, 1.368, 7.494], [2.219, 8.153, 3.965], [6.747, 0.722, 6.833], [6.898, 8.749, 1.137], [9.449, 3.496, 5.36], [9.588, 5.471, 1.516], [5.54, 6.154, 8.303], [0.227, 3.547, 0.566]], "Zr": [[0.644, 8.1, 9.464], [5.482, 5.947, 6.319], [4.233, 8.706, 4.759], [5.501, 5.959, 2.74], [2.465, 1.015, 5.481], [6.648, 4.829, 9.291]]}}, "structure_relaxed_by_dft": {"cubic_cell_side_angstrom": 10.381, "positions_angstrom": {"B": [[3.451, 1.488, 0.726], [2.325, 5.113, 5.838], [6.222, 9.234, 2.278], [10.34, 0.818, 1.63], [3.478, 7.996, 7.86], [3.153, 3.234, 9.918], [7.326, 8.328, 5.892], [1.24, 8.457, 4.786], [7.404, 10.056, 7.394], [4.165, 5.447, 0.527], [8.536, 3.139, 4.295], [1.175, 2.995, 1.506], [9.786, 7.165, 3.782], [10.375, 4.871, 0.537], [10.345, 8.704, 1.57], [2.628, 2.367, 7.666], [9.886, 2.257, 5.975], [4.14, 1.139, 3.195], [6.678, 2.393, 10.045], [1.964, 3.877, 3.791], [8.683, 5.184, 2.736], [8.703, 6.212, 8.733]], "Ca": [[5.872, 7.98, 9.605], [9.586, 5.718, 6.221], [4.858, 0.638, 8.221], [6.537, 2.314, 2.386], [0.305, 1.687, 9.233], [1.546, 6.298, 2.381]], "Mg": [[6.6, 0.486, 4.782], [7.41, 2.609, 6.857], [8.27, 7.214, 1.187], [2.068, 5.347, 8.63], [7.989, 10.11, 0.161], [4.609, 3.335, 5.125], [2.283, 9.646, 2.021], [10.189, 10.213, 6.68]], "O": [[0.787, 1.781, 2.114], [7.706, 2.119, 4.587], [1.352, 9.485, 5.635], [8.422, 4.977, 8.16], [2.384, 7.357, 8.506], [0.051, 7.683, 4.886], [6.742, 10.332, 2.877], [2.446, 2.787, 0.743], [8.449, 3.808, 3.102], [0.315, 1.388, 5.342], [1.401, 3.993, 2.551], [6.705, 3.546, 0.472], [6.669, 1.173, 0.172], [7.479, 5.956, 2.49], [2.285, 3.267, 8.691], [1.272, 8.185, 1.093], [1.903, 5.099, 4.473], [6.226, 4.11, 6.278], [0.718, 5.717, 10.127], [3.546, 5.808, 1.668], [7.425, 6.996, 6.077], [3.191, 0.158, 3.53], [3.645, 4.889, 6.084], [6.656, 2.759, 8.686], [5.08, 8.562, 2.73], [3.946, 10.18, 6.035], [0.252, 9.78, 8.533], [0.226, 9.959, 2.229], [9.664, 7.028, 8.242], [7.231, 9.626, 8.652], [8.267, 9.289, 6.482], [9.464, 0.954, 0.622], [2.809, 0.312, 0.518], [4.919, 6.723, 4.469], [4.293, 1.634, 1.936], [4.195, 8.899, 8.554], [9.461, 8.627, 0.43], [5.345, 4.199, 3.423], [4.101, 2.157, 9.899], [7.832, 6.504, 9.771], [3.833, 7.585, 6.568], [3.662, 4.641, 9.902], [1.38, 5.243, 6.785], [5.464, 5.91, 0.435], [2.598, 2.827, 4.365], [9.337, 1.945, 7.192], [3.711, 2.353, 6.836], [9.695, 7.798, 2.597], [9.399, 5.865, 3.881], [6.272, 8.932, 5.274], [4.961, 1.562, 4.216], [1.766, 1.333, 7.472], [2.202, 8.099, 3.87], [6.744, 0.725, 6.815], [6.863, 8.687, 1.15], [9.468, 3.473, 5.318], [9.532, 5.434, 1.495], [5.5, 6.165, 8.25], [0.203, 3.512, 0.51]], "Zr": [[0.624, 8.117, 9.387], [5.454, 5.927, 6.276], [4.201, 8.666, 4.737], [5.466, 5.938, 2.718], [2.476, 1.02, 5.461], [6.582, 4.803, 9.226]]}}, "run_times": ["melt and quench on the learned potential PET-MAD-S 1.6 (with VASP's single points, to correct its pressure), 6 runs (101 to 103 atoms): 3,560 to 3,799 s each on 4 vCPUs (Intel Xeon).", "r²SCAN+rVV10 relaxation in VASP, 6 runs (101 to 103 atoms): 378 to 1,319 s each on 16 vCPUs (AMD EPYC, Intel Xeon).", "r²SCAN response to a field in VASP, 4 runs (101 to 103 atoms): 827 to 1,421 s each on 16 vCPUs (AMD EPYC, Intel Xeon).", "r²SCAN+rVV10 force constants in VASP, 4 runs (101 to 103 atoms): 491 to 785 s each on 16 vCPUs (AMD EPYC, Intel Xeon).", "r²SCAN+rVV10 elastic constants in VASP, 6 runs (101 to 103 atoms): 594 to 1,136 s each on 16 vCPUs (AMD EPYC, Intel Xeon).", "HSE06 levels in VASP, 4 runs (101 to 103 atoms): 121 to 216 s each on 16 vCPUs (AMD EPYC, Intel Xeon).", "r²SCAN optical spectrum in VASP, 4 runs (101 to 103 atoms): 336 to 718 s each on 16 vCPUs (AMD EPYC, Intel Xeon)."]}